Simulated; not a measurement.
{"formula": "SrRh2InSn", "space_group": "P4/nmm", "property": "electric field gradients and quadrupole couplings", "method": {"name": "r²SCAN", "program": "dft", "known_error": "In our tests on 74 crystals, 83 quadrupole couplings of various elements lay typically 10% from the measured ones, and within 25% four times in five, though small ones can be far off."}, "notes": ["The gradients are for atoms at rest. Vzz is the tensor's principal value of largest size. A coupling is the size of eQVzz/h, for the isotope's tabulated quadrupole moment Q (Stone, IAEA, INDC(NDS)-0833, 2021). A site's number counts its element's sites in the structure's order.", "Spin–orbit coupling is left out, which can move the gradients at and beside In and Sn. In our tests it moved some heavy elements' by next to nothing, and Bi's in Bi₂Se₃ by over half."], "caution": "Some of these results are doubtful; see the notes after them.", "values": {"sites": {"Sr": {"Vzz_1e21_V_per_m2": 1.74, "asymmetry": 0.0, "isotope": "87Sr", "quadrupole_coupling_size_MHz": 12.8, "highest_NQR_line_MHz": 2.14}, "Rh1": {"Vzz_1e21_V_per_m2": 1.63, "asymmetry": 0.0}, "Rh2": {"Vzz_1e21_V_per_m2": -2.72, "asymmetry": 0.0}, "In": {"Vzz_1e21_V_per_m2": -0.74, "asymmetry": 0.01, "Vzz_axis": "along c", "isotope": "115In", "quadrupole_coupling_size_MHz": 13.8, "highest_NQR_line_MHz": 2.3}, "Sn": {"Vzz_1e21_V_per_m2": -7.72, "asymmetry": 0.0}}}, "structure": {"origin_choice": 2, "cell": {"a": 4.493, "c": 10.98}, "sites": [["Sr", "2c", 0.25, 0.25, 0.2448], ["Rh", "2a", 0.75, 0.25, 0], ["Rh", "2c", 0.25, 0.25, 0.6373], ["In", "2b", 0.75, 0.25, 0.5], ["Sn", "2c", 0.25, 0.25, 0.8761]], "relaxed_in": "r²SCAN", "starting_structure": "a calculated one from the Open Quantum Materials Database"}, "ground_state": {"method": "r²SCAN", "program": "dft", "energy_above_hull_meV_per_atom": 0, "magnetic_order": "none"}, "notes_on_the_results": {"notes": ["At In, a coarser mesh of k-points changes the gradient by 11%.", "By Löwdin's projections, In's p orbital along the axis of Vzz holds 0.70 electrons, and the two across it 0.65 each on average. These counts move charge from anions to cations, so they compare only between sites with like neighbours, and to about 0.03 electron. In our tests an imbalance of under 0.2 electron followed the gradient poorly.", "At Sr, Rh1, Rh2 and Sn, a coarser mesh of k-points may change the gradient by up to a quarter, or by 0.04 × 10²¹ V/m² where it is small.", "The remaining notes are on the crystal's structure and ground state.", "The crystal's relaxation began in space group P2_1/m with 10 atoms in the primitive cell, and ended within 0.03 Å of the higher symmetry of space group P4/nmm."]}, "run_times": {"this_property": ["r²SCAN single point with electric field gradients, 2 runs (10 atoms): 21 s (784 k-points) and 39 s (1,690 k-points) on 16 vCPUs (AMD EPYC).", "r²SCAN single point (10 atoms, 384 k-points): 18 s on 16 vCPUs (AMD EPYC).", "Together these used 21 vCPU-minutes."]}}